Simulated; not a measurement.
{"formula": "MnPt4Cu3", "space_group": "I4/mmm", "property": "Bader charges", "method": {"name": "r²SCAN, with Bader's analysis of the density", "program": "our DFT code", "known_error": "In our tests on over 100 crystals, our DFT code's and VASP's mean charges of an element differed by 0.01 e in the median, and by about 0.3 e at most, in perchlorates, where our DFT code's match a calculation with all the electrons."}, "notes": ["Sites are numbered by element in the order of the structure's list, and are given only where an element's atoms differ by 0.05 e or more.", "A Bader charge is not an oxidation state: in a salt it's usually smaller, and in an alloy it also counts how the atoms share the space.", "Our own script averages the atoms' charges, and gives any maximum of the density on a bond between two like atoms of a non-metal or metalloid to those atoms.", "Electrons between the atoms, as in an electride, count as an atom's unless the density has a maximum there.", "The values leave out spin–orbit coupling.", "The remaining notes are on the crystal's structure and ground state.", "r²SCAN can give a metal moments that are too large, or that the real one lacks, and can choose the wrong order."], "values": {"mean_charges_e": {"Mn": 1.06, "Pt": -0.54, "Cu": 0.37}, "charges_of_unlike_sites_e": {"Cu1": 0.32, "Cu2": 0.39}, "mean_basin_volumes_Å3": {"Mn": 9.6, "Pt": 17.4, "Cu": 10.3}}, "structure": {"cell": {"a": 3.916, "c": 14.359}, "sites": [["Mn", "2a", 0, 0, 0], ["Pt", "8g", 0, 0.5, 0.1262], ["Cu", "2b", 0, 0, 0.5], ["Cu", "4e", 0, 0, 0.2506]], "relaxed_in": "r²SCAN", "starting_structure": "a calculated one from the Alexandria database"}, "ground_state": {"method": "r²SCAN", "program": "our DFT code", "energy_above_hull_meV_per_atom": 7, "magnetic_order": "antiferromagnetic"}, "run_times": {"this_property": ["Our DFT code, r²SCAN single point with Bader charges (16 atoms, 480 k-points, spin-polarised): 76 s on 16 vCPUs (AMD EPYC)."]}}